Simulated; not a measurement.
{"formula": "Sc4SeS3", "space_group": "Pm-3m", "property": "electric field gradients and quadrupole couplings", "method": {"name": "r²SCAN", "program": "dft", "known_error": "In our tests on 74 crystals, 83 quadrupole couplings of various elements lay typically 10% from the measured ones, and within 25% four times in five, though small ones can be far off."}, "notes": ["The gradients are for atoms at rest. Vzz is the tensor's principal value of largest size. A coupling is the size of eQVzz/h, for the isotope's tabulated quadrupole moment Q (Stone, IAEA, INDC(NDS)-0833, 2021). A site's number counts its element's sites in the structure's order."], "caution": "Some of these results are doubtful; see the notes after them.", "values": {"sites": {"Sc1": {"Vzz_1e21_V_per_m2": 0.0}, "Sc2": {"Vzz_1e21_V_per_m2": -0.57, "asymmetry": 0.0, "Vzz_axis": "along ⟨100⟩ (towards a neighbouring Se)", "isotope": "45Sc", "quadrupole_coupling_size_MHz": 3.02, "highest_NQR_line_MHz": 0.648}, "Se": {"Vzz_1e21_V_per_m2": 0.0}, "S": {"Vzz_1e21_V_per_m2": 0.02}}}, "structure": {"cell": {"a": 5.277}, "sites": [["Sc", "1a", 0, 0, 0], ["Sc", "3c", 0, 0.5, 0.5], ["Se", "1b", 0.5, 0.5, 0.5], ["S", "3d", 0.5, 0, 0]], "relaxed_in": "r²SCAN", "starting_structure": "a calculated one from the Alexandria database"}, "ground_state": {"method": "r²SCAN", "program": "dft", "energy_above_hull_meV_per_atom": 62, "magnetic_order": "none"}, "notes_on_the_results": {"notes": ["At S, a coarser mesh of k-points may change the gradient by up to a quarter, or by 0.04 × 10²¹ V/m² where it is small.", "At S the asymmetry comes out as 0.00, and 33S's coupling and highest NQR line as 0.026 and 0.013 MHz. Only Vzz is given as a value, and it shows only that the gradient is near zero, since in a metal so small a one may be mostly the k-mesh's noise.", "The remaining notes are on the crystal's structure and ground state.", "Another structure of this formula, one built by analogy with a form of Y₄SeS₃, in space group P6_3/mmc, lies 51 meV per atom below the crystal."]}, "run_times": {"this_property": ["r²SCAN single point with electric field gradients, 2 runs (8 atoms): 12 s (1,372 k-points) and 18 s (2,916 k-points) on 4 vCPUs (AMD EPYC)."]}}